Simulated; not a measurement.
{"formula": "MgWPd6", "space_group": "P4/mmm", "property": "relaxed structure and formation energy", "method": {"name": "r²SCAN", "program": "dft", "known_error": "On alloys and other crystals with few anions or none in our tests, it missed measured formation enthalpies by 0.05 eV per atom and volumes by 1.5% on average. Its competing phases and elements may have used any of our builds. Put on one zero, their energies agreed within 0.13 meV per atom in nine of ten, but about one magnetic run in fifty ended in another state."}, "notes": ["A learned potential took the relaxation's first steps, and DFT finished it. No distortion of lower symmetry was looked for, except any that an order of spins or orbitals brings, so the crystal may be unstable against one.", "The values with spin–orbit coupling rest on a further run, with no atom moved. All the others leave it out.", "The hull is built from a list of measured and predicted phases of these elements, in the same method. Most of those were relaxed by a learned potential and then loosely by DFT, which in a few left the potential's cell as it was.", "In our tests the cohesive energies of 22 transition metals missed by 0.4 eV per atom on average, and a compound carries its elements' errors in proportion.", "The states at the Fermi level are averaged over about 0.1 eV.", "A label such as Pd1 counts that element's sites, in the structure's order.", "The formation energy is relative to hcp Mg, bcc W and fcc Pd (ferromagnetic in r²SCAN, unlike the real metal; the moments lower that metal by about 10 meV per Pd atom)."], "caution": "Some of these results are doubtful; see the notes after them.", "values": {"formation_energy_eV_per_atom": -0.303, "energy_above_hull_meV_per_atom": 0, "cohesive_energy_eV_per_atom": 4.59, "band_gap_eV": 0.0, "states_at_fermi_level_per_eV_per_atom": 0.21, "unenhanced_sommerfeld_coefficient_mJ_per_K2_per_mol_of_atoms": 0.49, "density_g_per_cm3": 11.78, "volume_Å3_per_atom": 14.92, "magnetic_order": "none", "formation_energy_with_spin_orbit_eV_per_atom": -0.298, "band_gap_with_spin_orbit_eV": 0.0, "states_at_fermi_level_with_spin_orbit_per_eV_per_atom": 0.22, "dimensions_of_bonding": 3, "is_polar": false, "nearest_neighbours_Å": {"Pd–Pd": 2.69, "W–Pd": 2.72, "Mg–Pd": 2.76}, "neighbours": {"Mg": "12 Pd (4 at 2.76 and 8 at 2.80 Å) [cuboctahedron]", "W": "12 Pd (8 at 2.72 and 4 at 2.76 Å) [cuboctahedron]", "Pd1": "8 Pd at 2.76 Å, 2 Mg at 2.76 Å and 2 W at 2.76 Å [cuboctahedron]", "Pd2": "8 Pd (2 at 2.69, 4 at 2.76 and 2 at 2.84 Å), 2 W at 2.72 Å and 2 Mg at 2.80 Å [cuboctahedron]"}, "shortest_distances_of_other_pairs_Å": {"Mg–Mg": 3.9, "W–W": 3.9, "Mg–W": 3.91}, "lowest_mixture_of_other_formulas": [{"formula": "Mg2WPd9", "space_group": "P4/mmm", "share_of_atoms": 0.75, "formation_energy_eV_per_atom": -0.345, "structure_is_from": "Alexandria"}, {"formula": "WPd8", "space_group": "I4/mmm", "share_of_atoms": 0.211, "formation_energy_eV_per_atom": -0.107, "structure_is_from": "Alexandria"}, {"formula": "W", "share_of_atoms": 0.039}], "energy_above_that_mixture_meV_per_atom": -22}, "structure": {"cell": {"a": 5.528, "c": 3.905}, "sites": [["Mg", "1a", 0, 0, 0], ["W", "1c", 0.5, 0.5, 0], ["Pd", "2f", 0, 0.5, 0], ["Pd", "4k", 0.2568, 0.2568, 0.5]], "relaxed_in": "r²SCAN", "before_relaxation": {"source": "a guess, made by putting other elements into another crystal's structure, and relaxing or resizing it with learned potentials", "space_group": "P4/mmm", "cell": {"a": 5.544, "c": 3.896}, "sites": [["Mg", "1a", 0, 0, 0], ["W", "1c", 0.5, 0.5, 0], ["Pd", "2f", 0, 0.5, 0], ["Pd", "4k", 0.2569, 0.2569, 0.5]]}}, "notes_on_the_results": {"notes": ["Learned potentials relaxed some other structures of this formula and put them higher, and DFT didn't calculate them, so one may still be lower.", "The relaxed crystal is itself among the listed phases, one built by analogy with a form of MgPd₆Sb.", "No lower state came from starting with parallel or opposed spins.", "Its electrons could fill whole bands, but these overlap the next by at least 1.49 eV."]}, "run_times": {"relaxation_and_ground_state": ["The learned potential PET-MAD, first guess at the structure, which DFT may not use (8 atoms): 12 s on 4 vCPUs (Intel Xeon).", "r²SCAN single point, 11 runs: from 5 s (8 atoms, 384 k-points, light settings) to 18 s (16 atoms, 160 k-points, spin-polarised, light settings) on 4 vCPUs (Intel Xeon), summing to 1.9 min.", "r²SCAN single point (16 atoms, 160 k-points, spin-polarised, light settings): 18 s on 16 vCPUs (Intel Xeon).", "r²SCAN relaxation (8 atoms, 300 k-points, 5 steps): 9 s on 4 vCPUs (Intel Xeon).", "r²SCAN single point with band energies (8 atoms, 350 k-points, bands at 194 k-points): 13 s on 4 vCPUs (Intel Xeon).", "r²SCAN single point with density of states (8 atoms, 250 k-points, 2,000-point k-mesh for the density of states): 14 s on 4 vCPUs (Intel Xeon).", "r²SCAN+SOC single point with density of states (8 atoms, 250 k-points, 2,000-point k-mesh for the density of states): 22 s on 16 vCPUs (Intel Xeon).", "Together these used 22 vCPU-minutes."]}}